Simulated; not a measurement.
{"formula": "Ba3Tb2IrO9", "space_group": "P-3m1", "property": "electric field gradients and quadrupole couplings", "method": {"name": "r²SCAN", "program": "our DFT code", "known_error": "These runs use our DFT code's usual PAW data, as the ground state did."}, "notes": ["The gradients are for atoms at rest. Vzz is the tensor's principal value of largest size. A coupling is the size of eQVzz/h, for the isotope's tabulated quadrupole moment Q (Stone, IAEA, INDC(NDS)-0833, 2021). A site's number counts its element's sites in the structure's order.", "Spin–orbit coupling is left out, which can move the gradients at and beside Ir. In our tests it moved some heavy elements' by next to nothing, and Bi's in Bi₂Se₃ by over half.", "The gradients are those of the magnetic state, whose order, uneven filling of the orbitals or slight distortion can give a site a gradient or an asymmetry that the structure's symmetry forbids. Where it makes a site's atoms differ, the largest is given. An NQR line leaves out the hyperfine field of that order, which would split it.", "The gradient at Ir depends on how its open d shell is filled, which spin–orbit coupling, left out here, can change. In our tests on four salts of Fe with nearly degenerate d orbitals, the splittings were mostly 1.6 to 3 times too large.", "Any hyperfine field from the 4f moments of Tb is left out.", "The remaining notes are on the crystal's structure and ground state.", "Tb is calculated as trivalent, with its 4f electrons held in the core, so their moment and levels are left out. Its PAW file is pslibrary's, regenerated with an added f projector that was set by agreement with VASP.", "Tb's filled 4f level can really lie above the anions' bands, and narrow the gap greatly.", "With spin–orbit coupling a gap in r²SCAN is usually too narrow, so it needn't be nearer the real one than the gap without.", "The ground state's values with spin–orbit coupling are our DFT code's without it, plus the changes that VASP finds in r²SCAN, since our DFT code can't add it with our PAW files that hold 4f electrons in the core.", "The magnetic orders were compared without spin–orbit coupling, which is strong on Ir, and can change which is lowest.", "r²SCAN can choose the wrong magnetic order, or give one to a crystal that really has none."], "caution": "The crystal's structure or ground state is in some doubt; see the notes after the results.", "values": {"sites": {"Ba1": {"Vzz_1e21_V_per_m2": 3.26, "asymmetry": 0.01, "isotope": "137Ba", "quadrupole_coupling_size_MHz": 18.6, "highest_NQR_line_MHz": 9.3}, "Ba2": {"Vzz_1e21_V_per_m2": -2.62, "asymmetry": 0.1, "isotope": "137Ba", "quadrupole_coupling_size_MHz": 14.9, "highest_NQR_line_MHz": 7.49}, "Tb": {"Vzz_1e21_V_per_m2": null}, "Ir": {"Vzz_1e21_V_per_m2": 1.4, "asymmetry": 0.22, "Vzz_axis": "along c", "isotope": "191Ir", "quadrupole_coupling_size_MHz": 27.5, "highest_NQR_line_MHz": 13.9}, "O1": {"Vzz_1e21_V_per_m2": -3.62, "asymmetry": 0.03, "isotope": "17O", "quadrupole_coupling_size_MHz": 2.24, "highest_NQR_line_MHz": 0.672}, "O2": {"Vzz_1e21_V_per_m2": 6.44, "asymmetry": 0.02, "isotope": "17O", "quadrupole_coupling_size_MHz": 3.99, "highest_NQR_line_MHz": 1.2}}}, "structure": {"cell": {"a": 6.055, "c": 7.363}, "sites": [["Ba", "1a", 0, 0, 0], ["Ba", "2d", "1/3", "2/3", 0.3161], ["Tb", "2d", "1/3", "2/3", 0.8266], ["Ir", "1b", 0, 0, 0.5], ["O", "3e", 0.5, 0, 0], ["O", "6i", 0.1513, 0.8487, 0.6495]], "relaxed_in": "r²SCAN", "starting_structure": "a guess, made by putting other elements into another crystal's structure, and relaxing or resizing it with learned potentials"}, "ground_state": {"method": "r²SCAN", "program": "our DFT code", "energy_above_hull_meV_per_atom": 0, "magnetic_order_without_4f_moments": "antiferromagnetic"}, "notes_on_the_results": {"notes": ["In 10²¹ V/m², Vzz comes out as −0.4 (asymmetry 0.10) at Tb. That isn't given as a value, since the 4f electrons are frozen as a round shell, which leaves out their own gradient.", "By Löwdin's projections in our DFT code, Ir's d orbitals hold 6.51 electrons, and dxy + dx²−y² − (dxz + dyz)/2 − dz² is −0.02, with z along the axis of Vzz. These counts move charge from anions to cations, so they compare only between sites with like neighbours, and to about 0.03 electron. A positive imbalance makes Vzz more positive, but uneven p orbitals, which aren't counted, often outweigh it.", "The gradient at Ir is less sure than the known error says.", "The remaining notes are on the crystal's structure and ground state.", "The ground state's band edges weren't searched for again with spin–orbit coupling, so its gap with that may be too wide.", "Without a U, the gap in r²SCAN of a compound with moments on an open d shell can be several times too narrow."]}, "run_times": {"this_property": ["Our DFT code, r²SCAN single point with electric field gradients (30 atoms, 72 k-points, spin-polarised): 88 s on 16 vCPUs (Intel Xeon).", "Our DFT code, r²SCAN single point (30 atoms, 72 k-points, spin-polarised): 55 s on 16 vCPUs (Intel Xeon).", "Together these used 38 vCPU-minutes."]}}